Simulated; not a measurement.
{"film": "amorphous In–Ga–Zn oxide (In:Ga:Zn = 10:1:1)", "defect": "one H in an oxygen vacancy", "method": "Plane-wave PAW DFT in VASP 6.6.1, with the potentials In_d, Ga_d_GW, Zn, O and H, at 450 eV, in a periodic amorphous cell of about 72 metal atoms, made self-consistent at the one k-point (¼, ¼, ¼). Each run begins with a rough one in PBEsol, which in a charged cell gives a BRMIX warning, as it starts from neutral atoms. Every run is a single point at a structure that r²SCAN relaxed in our DFT code, in a cell that a learned potential had quenched. A defect's structure is a minimum from a search about one site. It needn't be the lowest there, nor its charge the stable one. The cell has one defect for about 100 O, and a uniform background cancels any charge. Its O are matched to the perfect film's by the least movement, which also names any vacant site, and a distance from the defect is from the nearest of that site and its H. r²SCAN and LAK are meta-GGAs, and HSE06 is a screened hybrid. A shift is a core electron's binding energy, as XPS sees it, less its element's mean in the perfect cell. An initial-state shift has no hole, and is that of the depth of r²SCAN's 1s level, for the metals too. A shift with the hole comes from the cost in total energy of taking an electron from one atom's O 1s, In 3d, Ga 2p or Zn 2p shell and out of the cell, while the valence electrons relax, without spin, and the atoms and the other core electrons are held. That cost less the 1s level's depth is set against its mean over eight O, or two atoms of that metal, drawn at random from the perfect cell, and the difference is added to the initial-state shift. A defect's cell is aligned with the perfect one on the levels of the half of the atoms that lie furthest from the defect. The atoms described are any hydroxyl's O, the nearest metal to any H on metal and, where electrons are trapped, the nearby metal or pair of metals whose spheres gain most s electrons in r²SCAN. Beside an H, those must also match the metals that hold the electrons in our DFT code. If that leaves no O or no metal, the most changed one is added, which is that within 4 Å whose 1s level the defect moves most, up or down. In, Ga and Zn count as bonded to O within 2.65, 2.35 and 2.5 Å, and to H within 2.45, 2.2 and 2.25, and H to O within 1.3.", "film's_making": "The film is modelled by 7 cubic, periodic and stoichiometric cells of 177 atoms, with no surface and no hydrogen of their own. A learned potential cooled each from a melt, at 30 K/ps from 1,900 to 700 K, at no pressure. Most compositions were cooled more slowly, but those like this one then tend to crystallise. 1 more of this film's cells was dropped for beginning to crystallise. r²SCAN relaxed the cells to zero pressure, though a cube keeps a shear stress of about 1 GPa, and aged them: it put a vacancy (neutral, and +2) or a proton at each O, or a hydride beside each metal atom, relaxed, undid that and relaxed again, and kept any form that was over 0.04 eV lower with no O–O or metal–metal bond. A wider search can still find lower ones. A sputtered or ALD film isn't made so, and its structure may differ.", "known_errors": "An initial-state shift can have the wrong sign beside a defect: in our first 450 or so defects, r²SCAN's hole added 0.4 to 1.0 eV at a hydroxyl, and took 0.3 to 1.0 eV from a metal with trapped electrons, 0.2 ± 0.1 from a hydride's metal and 0.1 ± 0.2 from an O beside a vacancy. Beside a charged defect that was alone, with no free carriers, the shifts would be roughly 0.2 eV higher for each positive charge and lower for each negative one, which can be 100% of them, and that isn't added. The few drawn atoms leave the zero of the shifts with a hole unsure by about 0.04 eV, or 8% of a shift of 0.5 eV. In five defects' cells, a cutoff of 600 eV or four k-points moved r²SCAN's shifts by at most 0.01 eV, or 2% of their mean size. Between gases, such shifts were within about 5% of those of PySCF with all electrons, though each metal had only two or three gases. No larger cell was tried, and no second code has repeated a film.", "lab_check": "Against hydroxyls' measured O 1s shifts in eight crystalline hydroxides and oxyhydroxides, r²SCAN's were 14% (0.16 eV) off on average, mostly too small, which passes our bar of 25%. LAK's and HSE06's were 12% off. In amorphous InGaZnO₄, ZnGa₂O₄ and ZnAl₂O₄, seven separations of O 1s from a metal's line, less the same in that metal's own oxide, were 92% (0.23 eV) off in r²SCAN, which misses that bar, though the sources themselves scatter by 0.1 to 0.3 eV. The shifts of metal–metal bonds in GaSe and InSe had the right sign and were 33% too small, but are too few for a test. No shift at a vacancy or a hydride was checked.", "series": "XPS shifts: single H atoms in oxygen vacancies in amorphous In–Ga–Zn oxide (In:Ga:Zn = 10:1:1)", "cell": {"name": "cell 6, site 122", "atoms_with_no_defect": "In60 Ga6 Zn6 O105", "side_Å": 13.31, "film's_density_g/cm³": 6.57}, "charge": "−1", "hydrogen_is": "H on metal", "metals_about_the_vacant_site_in_the_perfect_film": "Ga2Zn", "atoms_within_4_Å_of_the_defect_or_described_below,_by_their_numbers_in_this_cell,_xyz_in_Å": "the vacant site: 0.52 -0.58 -3.24; H 176: 0.00 0.00 0.00; Zn 69: -1.47 -0.08 0.47; Ga 62: 1.58 -0.98 -2.12; Ga 61: 1.48 0.46 0.97; In 43: 1.17 -1.60 -4.83; Ga 65: -0.75 1.21 -3.31; O 137: 2.01 0.40 -0.87; O 83: 0.96 1.67 -3.14; O 78: 1.10 -1.07 2.03; O 156: -1.97 -0.06 -2.67; O 128: 0.93 -2.44 -1.00; O 106: -2.30 1.62 0.20; O 92: 0.90 1.97 1.85; O 152: -1.07 -1.31 -5.57; O 119: 1.17 0.50 -5.91; O 73: -2.44 -1.78 -0.04; O 72: 1.02 -3.59 -3.90; O 147: 3.49 -1.01 -2.31; O 100: -2.22 -0.38 2.32; Zn 66: 1.84 1.92 -4.85; O 115: -1.56 1.32 -5.02; In 57: 1.52 -3.03 1.14; O 141: 3.45 -1.61 -5.01; In 41: -0.56 -1.00 3.40; O 151: 3.34 0.35 1.35; In 7: -1.16 -3.41 -0.61; In 10: -2.83 -0.36 -4.68; In 31: 2.66 2.18 -1.94; O 121: 1.32 3.43 -0.82; O 123: -2.09 -3.21 -2.56; In 5: -3.25 1.55 -1.67; O 122: -1.73 2.68 -2.65; O 74: -0.43 -3.75 1.33; In 52: -0.74 0.56 6.46", "about_this_form": ["A wider search in r²SCAN has since found a lower form at this site and charge.", "In r²SCAN this form's highest filled level lies over the conduction edge or within 0.3 eV of it, so in a larger cell the band may take its electrons.", "Its H is bonded as at charge +1, and metals nearby trap the two further electrons. Except in Ga-rich films with no In, such forms nearly always lie over their site's form at +1 in HSE06, even with the Fermi level at the conduction edge.", "The film doesn't go back once this defect is undone, so its changes include a lasting rearrangement."], "atoms": [{"line": "O 1s of atom 147", "is": "the most changed O within 4 Å", "neighbours_(and_how_many_O_each_metal_has)": "Ga at 1.92 Å (3 O), In at 2.10 Å (6 O), In at 2.12 Å (6 O)", "from_the_defect_Å": 3.14, "in_the_perfect_film": "Ga at 1.88 Å (4 O), In at 2.08 Å (5 O), In at 2.25 Å (6 O)", "moved_from_there_Å": 1.18, "initial-state_shift_in_r²SCAN_eV": -0.22, "of_which_the_change_from_the_perfect_film_eV": -0.6, "shift_with_the_hole_eV": {"r²SCAN": -0.36, "LAK": -0.4, "HSE06": -0.42}}, {"line": "Zn 2p of atom 69", "is": "the nearest metal to an H on metal", "neighbours": "O at 1.91, 2.02 and 2.03 Å; H at 1.54 Å; nearest metal Ga at 3.04 Å", "from_the_defect_Å": 1.54, "in_the_perfect_film": "O at 1.91, 1.97, 2.02 and 2.05 Å; nearest metal Ga at 3.03 Å", "moved_from_there_Å": 0.16, "initial-state_shift_in_r²SCAN_eV": 0.24, "of_which_the_change_from_the_perfect_film_eV": 0.19, "shift_with_the_hole_eV": {"r²SCAN": -0.16, "LAK": -0.19, "HSE06": -0.2}}, {"line": "In 3d of atom 43", "is": "a metal with a share of the trapped electrons", "neighbours": "O at 2.20, 2.29, 2.30, 2.37 and 2.38 Å; nearest metal Ga at 2.80 Å", "from_the_defect_Å": 2.0, "in_the_perfect_film": "O at 2.10, 2.15, 2.19, 2.29, 2.31 and 2.37 Å; nearest metal In at 3.32 Å", "moved_from_there_Å": 0.15, "s_electrons_gained_in_r²SCAN": 0.1, "initial-state_shift_in_r²SCAN_eV": 0.41, "of_which_the_change_from_the_perfect_film_eV": 0.26, "shift_with_the_hole_eV": {"r²SCAN": -0.17, "LAK": -0.19, "HSE06": -0.24}}, {"line": "Ga 2p of atom 62", "is": "a metal with a share of the trapped electrons", "neighbours": "O at 1.91, 1.92 and 1.96 Å; nearest metal In at 2.80 Å", "from_the_defect_Å": 1.59, "in_the_perfect_film": "O at 1.82, 1.85, 1.86 and 1.88 Å; nearest metal Ga at 3.06 Å", "moved_from_there_Å": 0.65, "s_electrons_gained_in_r²SCAN": 0.1, "initial-state_shift_in_r²SCAN_eV": 0.05, "of_which_the_change_from_the_perfect_film_eV": 0.12, "shift_with_the_hole_eV": {"r²SCAN": -0.67, "LAK": -0.73, "HSE06": -0.71}}], "other_atoms_within_4_Å": {"columns": "the atom (and its neighbours), its distance from the defect in Å, its initial-state shift in r²SCAN, and the change in that from the perfect film, in eV", "rows": ["Ga 61 (4 O and 1 H, was 4 O) 1.83 -0.31 -0.03", "Ga 65 (4 O, was 5 O) 2.19 0.46 0.32", "O 137 (In2Ga2, was Ga2Zn) 2.22 -0.13 -0.43", "O 83 (InGaZn, was In2GaZn) 2.29 0.08 0.15", "O 78 (In3Ga) 2.55 0.01 -0.20", "O 156 (In3Ga) 2.61 0.49 0.44", "O 128 (In3Ga) 2.80 0.19 -0.19", "O 106 (In2Zn) 2.82 -0.76 0.00", "O 92 (In2Ga) 2.85 -0.09 -0.06", "O 152 (In4) 2.92 0.26 0.03", "O 119 (In3Zn) 2.95 0.42 0.07", "O 73 (In3Zn) 3.02 0.34 -0.05", "O 72 (In3) 3.13 -0.24 -0.02", "O 100 (In3Zn) 3.23 0.14 0.04", "Zn 66 (4 O) 3.25 0.25 -0.15", "O 115 (In3Ga) 3.33 0.59 0.15", "In 57 (6 O) 3.57 -0.31 -0.07", "O 141 (In4) 3.58 0.04 -0.30", "In 41 (5 O) 3.58 0.23 0.13", "O 151 (In3Ga) 3.62 -0.59 -0.40", "In 7 (6 O) 3.65 -0.02 0.10", "In 10 (5 O) 3.65 0.40 0.04", "In 31 (6 O) 3.72 0.05 -0.07", "O 121 (In4) 3.77 -0.23 0.01", "O 123 (In4) 3.77 -0.08 0.12", "In 5 (6 O) 3.97 -0.62 0.25", "O 122 (In3Ga) 3.99 0.55 0.42", "O 74 (In3) 4.00 -0.25 0.02", "In 52 (6 O) 4.00 0.19 0.00"]}, "initial-state_shifts_in_r²SCAN_of_the_cell's_104_O": {"mean_change_from_the_perfect_film_of_the_20_within_4_Å_eV": -0.04, "greatest_eV": {"here": 0.93, "at_the_same_sites_in_the_perfect_film": 0.9}, "number_over_+0.8_eV": {"here": 1, "at_the_same_sites_in_the_perfect_film": 1}}, "rough_addition_to_the_shifts_beside_the_defect_if_it_were_alone,_with_no_background_or_free_carriers,_as_a_point_charge_in_the_film's_calculated_static_permittivity_eV": -0.17, "mean_seconds_for_one_hole_on_16_vCPUs,_with_the_last_two_starting_from_r²SCAN's_orbitals": {"the start in PBEsol": 236, "r²SCAN": 414, "LAK": 612, "HSE06": 2862}, "run_times": ["r²SCAN ground state, with core levels and field gradients, in VASP, 2 runs (177 atoms): 442 to 793 s each on 16 vCPUs (AMD EPYC).", "single points with a core hole in r²SCAN, then LAK, then HSE06, in VASP, 4 runs (177 atoms): 3,494 to 5,243 s each on 16 vCPUs (AMD EPYC).", "LAK ground state, with core levels and field gradients, in VASP (177 atoms): 850 s on 16 vCPUs (AMD EPYC).", "HSE06 ground state, with core levels and field gradients, in VASP (177 atoms): 2,934 s on 16 vCPUs (Intel Xeon)."]}